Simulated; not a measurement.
{"formula": "MnGa4", "space_group": "Im-3m", "property": "sound speeds, the Debye temperature, and rough estimates of the thermal conductivity", "method": {"name": "Christoffel's equation for sound, starting from the crystal as relaxed in revPBE", "program": "dft", "run_in": "revPBE", "by_quantity": ["Debye temperature, longitudinal speed of sound, transverse speed of sound: revPBE, from the elastic constants"], "in_general": "The elastic constants, from strained cells in the ground state's own method, give the speeds and the Debye temperature. Cahill's model gives the conductivity of a glass, and Slack's formula a rough one for the crystal, with no scattering calculated and the anharmonicity guessed from Poisson's ratio. In our test on 51 measured crystals, with r²SCAN's elastic constants, Slack's was typically off by a factor of 2.6, either way. The ground state's own program gives the stresses. Our own scripts fit the elastic constants to them, and apply the published formulas."}, "values": {"longitudinal_sound_speed_of_a_polycrystal_in_km/s": 5.15, "shear_sound_speed_of_a_polycrystal_in_km/s": 3.13, "Debye_mean_of_the_sound_speeds_in_km/s": 3.46, "highest_sound_speed_in_any_direction_in_km/s": 5.23, "lowest_sound_speed_in_any_direction_in_km/s": 2.99, "acoustic_impedance_of_a_polycrystal_in_MRayl": 31.9, "Debye_temperature_from_the_elastic_constants_in_K": 394, "least_lattice_thermal_conductivity_at_300_K_by_Cahill's_model_in_W/(m_K)": 0.84, "lattice_thermal_conductivity_at_300_K_by_Slack's_formula_in_W/(m_K)": null}, "structure": {"cell": {"a": 5.637}, "sites": [["Mn", "2a", 0, 0, 0], ["Ga", "8c", 0.25, 0.25, 0.25]], "relaxed_in": "revPBE", "starting_structure": "a calculated one from the Materials Project"}, "notes_on_the_results": {"notes": ["Sound, from the elastic constants by the DFT code's revPBE: in a polycrystal 5.15 km/s lengthwise and 3.13 in shear, from a bulk modulus of 83.4 GPa, a shear modulus of 60.7 GPa and a density of 6.19 g/cm³. Its acoustic impedance is 31.9 MRayl.", "The three waves' speeds in km/s are 5.04, 3.23 and 3.23 along a. Over all directions they range from 2.99 to 5.23.", "Debye temperature: 394 K, from a mean speed of 3.46 km/s, which is over the single crystal's directions and weights the slowest waves most.", "Cahill's model gives 0.84 W/(m K) at 300 K for the conductivity that its lattice would have as a glass, which is roughly the least that it could have.", "In revPBE it is a metal, whose electrons carry and scatter heat, so Slack's estimate is left out."]}, "run_times": {"this_calculation": ["revPBE relaxation in a fixed cell for the elastic constants, 3 runs (10 atoms, 12×12×12 k-mesh, spin-polarised, 1 step): 48 to 59 s each on 16 vCPUs, summing to 2.6 min."]}}